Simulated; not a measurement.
{"formula": "C8H14N2O9", "space_group": "P2_1", "property": "electric field gradients and quadrupole couplings", "method": {"name": "r²SCAN+rVV10", "program": "dft", "known_error": "In our tests on 74 crystals, 83 quadrupole couplings of various elements lay typically 10% from the measured ones, and within 25% four times in five, though small ones can be far off."}, "notes": ["The gradients are for atoms at rest. Vzz is the tensor's principal value of largest size. A coupling is the size of eQVzz/h, for the isotope's tabulated quadrupole moment Q (Stone, IAEA, INDC(NDS)-0833, 2021). A site's number counts its element's sites in the structure's order.", "Our tests had no ²H, and no ¹⁴N in a molecule. Where water or a CH₃, NH₃ or NH₄ group turns, a measured coupling is an average, and can be far smaller.", "The remaining notes are on the crystal's structure and ground state.", "In a crystal of molecules, the gap in r²SCAN+rVV10 was typically 35 to 45% narrower than by G₀W₀ in our tests."], "caution": "Some of these results are doubtful; see the notes after them.", "values": {"sites": {"C1": {"Vzz_1e21_V_per_m2": 3.07, "asymmetry": 0.43}, "C2": {"Vzz_1e21_V_per_m2": -1.47, "asymmetry": 0.56}, "C3": {"Vzz_1e21_V_per_m2": 3.82, "asymmetry": 0.74}, "C4": {"Vzz_1e21_V_per_m2": 3.76, "asymmetry": 0.23}, "C5": {"Vzz_1e21_V_per_m2": 3.5, "asymmetry": 0.43}, "C6": {"Vzz_1e21_V_per_m2": 3.2, "asymmetry": 0.45}, "C7": {"Vzz_1e21_V_per_m2": 3.94, "asymmetry": 0.69}, "C8": {"Vzz_1e21_V_per_m2": 4.0, "asymmetry": 0.42}, "H1": {"Vzz_1e21_V_per_m2": 2.74, "asymmetry": 0.02, "isotope": "2H", "quadrupole_coupling_size_MHz": 0.19, "highest_NQR_line_MHz": 0.143}, "H2": {"Vzz_1e21_V_per_m2": 2.69, "asymmetry": 0.03, "isotope": "2H", "quadrupole_coupling_size_MHz": 0.186, "highest_NQR_line_MHz": 0.141}, "H3": {"Vzz_1e21_V_per_m2": 2.58, "asymmetry": 0.06, "isotope": "2H", "quadrupole_coupling_size_MHz": 0.178, "highest_NQR_line_MHz": 0.136}, "H4": {"Vzz_1e21_V_per_m2": 2.38, "asymmetry": 0.06, "isotope": "2H", "quadrupole_coupling_size_MHz": 0.164, "highest_NQR_line_MHz": 0.126}, "H5": {"Vzz_1e21_V_per_m2": 2.9, "asymmetry": 0.02, "isotope": "2H", "quadrupole_coupling_size_MHz": 0.201, "highest_NQR_line_MHz": 0.151}, "H6": {"Vzz_1e21_V_per_m2": 2.63, "asymmetry": 0.06, "isotope": "2H", "quadrupole_coupling_size_MHz": 0.182, "highest_NQR_line_MHz": 0.139}, "H7": {"Vzz_1e21_V_per_m2": 2.54, "asymmetry": 0.03, "isotope": "2H", "quadrupole_coupling_size_MHz": 0.175, "highest_NQR_line_MHz": 0.133}, "H8": {"Vzz_1e21_V_per_m2": 3.68, "asymmetry": 0.17, "isotope": "2H", "quadrupole_coupling_size_MHz": 0.254, "highest_NQR_line_MHz": 0.201}, "H9": {"Vzz_1e21_V_per_m2": 3.47, "asymmetry": 0.14, "isotope": "2H", "quadrupole_coupling_size_MHz": 0.24, "highest_NQR_line_MHz": 0.189}, "H10": {"Vzz_1e21_V_per_m2": 1.29, "asymmetry": 0.26, "isotope": "2H", "quadrupole_coupling_size_MHz": 0.089, "highest_NQR_line_MHz": 0.073}, "H11": {"Vzz_1e21_V_per_m2": 3.09, "asymmetry": 0.17, "isotope": "2H", "quadrupole_coupling_size_MHz": 0.213, "highest_NQR_line_MHz": 0.169}, "H12": {"Vzz_1e21_V_per_m2": 3.22, "asymmetry": 0.01, "isotope": "2H", "quadrupole_coupling_size_MHz": 0.223, "highest_NQR_line_MHz": 0.167}, "H13": {"Vzz_1e21_V_per_m2": 3.32, "asymmetry": 0.14, "isotope": "2H", "quadrupole_coupling_size_MHz": 0.229, "highest_NQR_line_MHz": 0.18}, "H14": {"Vzz_1e21_V_per_m2": 1.54, "asymmetry": 0.21, "isotope": "2H", "quadrupole_coupling_size_MHz": 0.106, "highest_NQR_line_MHz": 0.085}, "O1": {"Vzz_1e21_V_per_m2": -13.9, "asymmetry": 0.14, "isotope": "17O", "quadrupole_coupling_size_MHz": 8.63, "highest_NQR_line_MHz": 2.58}, "O2": {"Vzz_1e21_V_per_m2": -12.5, "asymmetry": 0.42, "isotope": "17O", "quadrupole_coupling_size_MHz": 7.74, "highest_NQR_line_MHz": 2.25}, "O3": {"Vzz_1e21_V_per_m2": -16.4, "asymmetry": 0.99, "isotope": "17O", "quadrupole_coupling_size_MHz": 10.2, "highest_NQR_line_MHz": 2.7}, "O4": {"Vzz_1e21_V_per_m2": 11.6, "asymmetry": 0.06, "isotope": "17O", "quadrupole_coupling_size_MHz": 7.19, "highest_NQR_line_MHz": 2.15}, "O5": {"Vzz_1e21_V_per_m2": -14.8, "asymmetry": 0.13, "isotope": "17O", "quadrupole_coupling_size_MHz": 9.15, "highest_NQR_line_MHz": 2.73}, "O6": {"Vzz_1e21_V_per_m2": -10.8, "asymmetry": 0.81, "isotope": "17O", "quadrupole_coupling_size_MHz": 6.71, "highest_NQR_line_MHz": 1.83}, "O7": {"Vzz_1e21_V_per_m2": -17.1, "asymmetry": 0.87, "isotope": "17O", "quadrupole_coupling_size_MHz": 10.6, "highest_NQR_line_MHz": 2.86}, "O8": {"Vzz_1e21_V_per_m2": 11.8, "asymmetry": 0.17, "isotope": "17O", "quadrupole_coupling_size_MHz": 7.33, "highest_NQR_line_MHz": 2.19}, "O9": {"Vzz_1e21_V_per_m2": -12.6, "asymmetry": 0.7, "isotope": "17O", "quadrupole_coupling_size_MHz": 7.82, "highest_NQR_line_MHz": 2.17}, "N1": {"Vzz_1e21_V_per_m2": 2.34, "asymmetry": 0.54, "Vzz_axis": "towards a neighbouring C", "isotope": "14N", "quadrupole_coupling_size_MHz": 1.16, "highest_NQR_line_MHz": 1.02}, "N2": {"Vzz_1e21_V_per_m2": -5.66, "asymmetry": 0.35, "Vzz_axis": "at 89° to the line to its nearest atom, an H", "isotope": "14N", "quadrupole_coupling_size_MHz": 2.8, "highest_NQR_line_MHz": 2.34}}}, "structure": {"cell": {"a": 5.026, "b": 9.253, "c": 11.549, "beta": 93.79}, "sites": [["C", "2a", 0.0099, -0.0054, 0.1934], ["C", "2a", 0.0429, 0.9592, 0.6903], ["C", "2a", 0.0724, 0.5, 0.0191], ["C", "2a", 0.1065, 0.3681, 0.5146], ["C", "2a", 0.1245, 0.8952, 0.5764], ["C", "2a", 0.1463, 0.9865, 0.0772], ["C", "2a", 0.2223, 0.0177, 0.2912], ["C", "2a", 0.2888, 0.992, 0.7677], ["H", "2a", 0.0711, 0.5569, 0.3298], ["H", "2a", 0.0778, 0.3815, 0.2651], ["H", "2a", 0.0897, 0.391, 0.7929], ["H", "2a", 0.214, 0.7037, 0.6696], ["H", "2a", 0.2271, 0.6892, 0.5264], ["H", "2a", 0.2427, 0.8811, 0.0713], ["H", "2a", 0.2577, 0.9707, 0.5358], ["H", "2a", 0.2518, 0.1816, 0.0355], ["H", "2a", 0.3296, 0.598, 0.8519], ["H", "2a", 0.3962, 0.4061, 0.0865], ["H", "2a", 0.3249, 0.1916, 0.6979], ["H", "2a", 0.4747, 0.7682, 0.6044], ["H", "2a", 0.4232, 0.6403, 0.1949], ["H", "2a", 0.471, 0.4338, 0.6261], ["O", "2a", 0.0959, 0.6077, 0.0801], ["O", "2a", 0.0842, 0.2647, 0.5819], ["O", "2a", 0.1652, 0.613, 0.8031], ["O", "2a", 0.2356, 0.3898, 0.0238], ["O", "2a", 0.2224, 0.1239, 0.3543], ["O", "2a", 0.2971, 0.4583, 0.5177], ["O", "2a", 0.3394, 0.0954, 0.0683], ["O", "2a", 0.4006, 0.9146, 0.3007], ["O", "2a", 0.3776, 0.8955, 0.8357], ["N", "2a", 0.2722, 0.7569, 0.5958], ["N", "2a", 0.4065, 0.1183, 0.7559]], "relaxed_in": "r²SCAN+rVV10", "starting_structure": "a measured one from the Crystallography Open Database"}, "ground_state": {"method": "r²SCAN+rVV10", "program": "dft", "energy_above_hull_meV_per_atom": 132, "magnetic_order": "none"}, "notes_on_the_results": {"notes": ["By Löwdin's projections, N1's p orbital along the axis of Vzz holds 1.26 electrons, and the two across it 1.41 each on average; N2's p orbital along the axis of Vzz holds 1.60 electrons, and the two across it 1.30 each on average. These counts move charge from anions to cations, so they compare only between sites with like neighbours, and to about 0.03 electron. In our tests such counts followed large changes of a gradient, but not always those of about 10%.", "Where the asymmetry is near 1, Vzz's sign and axis say little.", "The remaining notes are on the crystal's structure and ground state.", "Its volume ends 8% smaller than in the measured structure from which it began. The calculation leaves out thermal and zero-point expansion."]}, "run_times": {"this_property": ["r²SCAN+rVV10 single point with electric field gradients (66 atoms, 72 k-points): 25 s on 16 vCPUs (AMD EPYC).", "r²SCAN+rVV10 single point (66 atoms, 72 k-points): 48 s on 16 vCPUs (Intel Xeon).", "Together these used 19 vCPU-minutes."]}}